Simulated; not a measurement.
{"formula": "Ba2NdRuO6", "space_group": "C2/m", "property": "surface energy and band edges", "of": {"face": "(1 1 -1)", "terminations": ["O, with NdRuO2 at 0.19 Å beneath it as cut", "O, with 2 Ba at 0.18 Å beneath it as cut"]}, "method": {"name": "r²SCAN on a slab, with HSE06 for the band edges that are marked so", "program": "our DFT code", "known_error": "We haven't tested such a face's values against measurement."}, "notes": ["The slab was started in the crystal's magnetic order, and no other was tried at the face.", "The moments are sizes, for each element's outermost atoms, however deep those lie. Each is within a sphere whose radius is about 0.4 of its atom's shortest bond, so a change in that bond at the face changes the value by that alone.", "The cut breaks 22.1 Ba–O (2.78 to 3.28 Å), 2.8 Nd–O (2.32 Å) and 2.8 Ru–O (1.96 Å) bonds per nm², for the two new faces together.", "The slab's two sides differ, so its energy and stress are their means, and any pair of numbers is in the order of the terminations.", "The slab's atoms weren't shaken in DFT, so any distortion that orders the orbitals at the face may have been missed. In our tests with a U on six faces whose ions have a choice of orbitals, shaking lowered two surface energies, by 12 and 23%.", "The slab is bare and stoichiometric. A learned potential (PET-OMat) chose its cut and starting positions, from which r²SCAN relaxed it, with its middle held. A reconstruction may have been missed.", "The remaining notes are on the crystal's structure and ground state.", "Nd is calculated as trivalent, with its 4f electrons held in the core, so their moment and levels are left out. Its PAW file is pslibrary's, regenerated with an added f projector that was set by agreement with VASP.", "r²SCAN can choose the wrong magnetic order, or give one to a crystal that really has none."], "caution": "The crystal's structure or ground state is in some doubt; see the notes after the results.", "values": {"mean_surface_energy_J_per_m2": 1.0, "ionisation_energy_eV": null, "electron_affinity_eV": null, "mean_tensile_surface_stress_averaged_over_directions_N_per_m": 0.8, "outer_atoms_move_out_from_slab_middle_A": [{"O": -0.23}, {"O": -0.04}], "moment_within_spheres_of_topmost_atoms_μB": [{"Ru": 1.36}, {"Ru": 1.57}], "their_moment_within_spheres_in_the_crystal_μB": [{"Ru": 1.6}, {"Ru": 1.6}]}, "structure": {"cell": {"a": 10.4, "b": 5.999, "c": 6.043, "beta": 125.31}, "sites": [["Ba", "4i", 0.2487, 0, 0.7468], ["Nd", "2a", 0, 0, 0], ["Ru", "2d", 0, 0.5, 0.5], ["O", "4i", 0.2716, 0, 0.228], ["O", "8j", 0.0227, 0.2699, 0.2951]], "relaxed_in": "r²SCAN", "starting_structure": "a calculated one from the Materials Project", "slab": {"atoms": 60, "thickness_A": 25.5, "surface_cell": {"a": 6.0, "b": 6.02, "gamma": 90.2}}}, "ground_state": {"method": "r²SCAN", "program": "our DFT code", "energy_above_hull_meV_per_atom": 0, "magnetic_order_without_4f_moments": "antiferromagnetic"}, "notes_on_the_results": {"notes": ["Once relaxed, the slab seems to have an electric field inside, which tilts its levels from one face to the other. So its levels are unreliable, and aren't given as values.", "The remaining notes are on the crystal's structure and ground state.", "Without a U, the gap in r²SCAN of a compound with moments on an open d shell can be several times too narrow.", "The ground state leaves out spin–orbit coupling, which is strong on Ru, and can change or remove the moments, and with them the order and any gap."]}, "run_times": {"this_property": ["The learned potential PET-OMat, first guess at the structure, which DFT may not use (20 atoms): 9 s on 4 vCPUs (AMD EPYC).", "The learned potential PET-OMat, screening and relaxations of candidate slabs, 3 runs (at most 96 atoms): from 89 s (1 face) to 4.3 min (12 faces) on 16 vCPUs (Intel Xeon), summing to 7.7 min.", "Our DFT code, r²SCAN single point, 16 runs (spin-polarised): from 11 s (20 atoms, 48 k-points) to 4.1 min (60 atoms, 25 k-points, cell with vacuum) on 16 vCPUs, summing to 24 min.", "Our DFT code, r²SCAN relaxation in a fixed cell, 6 runs (spin-polarised, cell with vacuum): from 64 s (40 atoms, 9 k-points, 6 steps) to 4.9 min (100 atoms, 12 k-points, 5 steps) on 16 vCPUs (AMD EPYC), summing to 16 min.", "Our DFT code, r²SCAN single point with band energies, 4 runs (spin-polarised): from 6 s (20 atoms, 24 k-points, bands at 1 k-point) to 7.6 min (100 atoms, 16 k-points, bands at 20 k-points, cell with vacuum) on 16 vCPUs, summing to 18 min.", "Our DFT code, HSE06 single point with band energies (20 atoms, 24 k-points, bands at 4 k-points, spin-polarised): 6.5 min on 16 vCPUs (Intel Xeon).", "Our DFT code, HSE06 single point (40 atoms, 9 k-points, spin-polarised, cell with vacuum): 45 min on 16 vCPUs (AMD EPYC).", "Our DFT code, HSE06 single point (60 atoms, 4 k-points, spin-polarised, cell with vacuum): 51 min on 32 vCPUs (AMD EPYC).", "Our DFT code, HSE06 single point, unfinished (60 atoms, 6 k-points, spin-polarised, cell with vacuum): 5.0 h on 16 vCPUs (Intel Xeon).", "Together these used 139 vCPU-hours.", "These runs were for 3 cuts of its faces together."]}}